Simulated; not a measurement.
{"formula": "Ru2Si3", "space_group": "P-4c2", "property": "infrared spectrum", "method": {"name": "r²SCAN, from the harmonic vibrations at Γ and the Born charges", "program": "dft", "known_error": "In our tests of r²SCAN on 200 measured infrared and Raman lines of 41 crystals, half of the frequencies were within 1.6% and nine in ten within 7%, soft ones worst, but no intensity was compared with a measurement."}, "notes": ["By symmetry, the optical modes are 5A1 + 6B1, seen in Raman spectra alone; 7B2 + 16E, seen in both Raman and infrared spectra; and 7A2, seen in neither.", "Only a few kinds of bond are examined in naming a mode's motion, so it may also stretch others.", "The lines are at their harmonic, transverse frequencies. Stability away from Γ wasn't calculated. Intensities are areas, averaged over directions and for a mole of the formula as it's written. A relative one has the largest as 100, and is null where symmetry forbids the line. Brackets give the direction of the field that is absorbed. Only the main shares of the kinetic energy are given.", "The remaining notes are on the crystal's structure and ground state.", "A real form can lie above another if it is made at high pressure or temperature. DFT can also misrank two forms, as r²SCAN puts rutile above anatase, and hcp Co above bcc.", "In an intermetallic compound, boride, carbide or silicide of a transition metal, the gap in r²SCAN can be too wide as well as too narrow."], "values": {"infrared_active_lines": 23, "strongest_line_cm-1": 454, "its_intensity_km_per_mol": 1609, "total_intensity_km_per_mol": 7463, "highest_polar_longitudinal_frequency_cm-1": 527, "lines": [{"frequency_cm-1": 65, "symmetry": "E (⊥ c)", "relative_intensity": 0, "raman_active": true, "kinetic_energy": "Si 93%"}, {"frequency_cm-1": 84, "symmetry": "B2 (∥ c)", "relative_intensity": 68, "raman_active": true, "kinetic_energy": "Si 86%"}, {"frequency_cm-1": 89, "symmetry": "E (⊥ c)", "relative_intensity": 65, "raman_active": true, "kinetic_energy": "Si 78%, Ru 22%"}, {"frequency_cm-1": 134, "symmetry": "B1", "relative_intensity": null, "raman_active": true, "kinetic_energy": "Si 70%, Ru 30%"}, {"frequency_cm-1": 148, "symmetry": "E (⊥ c)", "relative_intensity": 0, "raman_active": true, "kinetic_energy": "Ru 78%, Si 22%"}, {"frequency_cm-1": 149, "symmetry": "A2", "relative_intensity": null, "raman_active": false, "kinetic_energy": "Ru 61%, Si 39%"}, {"frequency_cm-1": 153, "symmetry": "E (⊥ c)", "relative_intensity": 6, "raman_active": true, "kinetic_energy": "Ru 90%"}, {"frequency_cm-1": 170, "symmetry": "E (⊥ c)", "relative_intensity": 1, "raman_active": true, "kinetic_energy": "Ru 72%, Si 28%"}, {"frequency_cm-1": 187, "symmetry": "A1", "relative_intensity": null, "raman_active": true, "kinetic_energy": "Ru 63%, Si 37%"}, {"frequency_cm-1": 188, "symmetry": "B2 (∥ c)", "relative_intensity": 4, "raman_active": true, "kinetic_energy": "Ru 94%"}, {"frequency_cm-1": 197, "symmetry": "A1", "relative_intensity": null, "raman_active": true, "kinetic_energy": "Si 72%, Ru 28%"}, {"frequency_cm-1": 209, "symmetry": "B1", "relative_intensity": null, "raman_active": true, "kinetic_energy": "Ru 99%"}, {"frequency_cm-1": 215, "symmetry": "E (⊥ c)", "relative_intensity": 15, "raman_active": true, "kinetic_energy": "Si 64%, Ru 36%"}, {"frequency_cm-1": 218, "symmetry": "A2", "relative_intensity": null, "raman_active": false, "kinetic_energy": "Ru 57%, Si 43%"}, {"frequency_cm-1": 221, "symmetry": "B2 (∥ c)", "relative_intensity": 0, "raman_active": true, "kinetic_energy": "Ru 92%"}, {"frequency_cm-1": 229, "symmetry": "E (⊥ c)", "relative_intensity": 18, "raman_active": true, "kinetic_energy": "Si 69%, Ru 31%"}, {"frequency_cm-1": 230, "symmetry": "A2", "relative_intensity": null, "raman_active": false, "kinetic_energy": "Ru 57%, Si 43%"}, {"frequency_cm-1": 241, "symmetry": "E (⊥ c)", "relative_intensity": 2, "raman_active": true, "kinetic_energy": "Ru 63%, Si 37%"}, {"frequency_cm-1": 244, "symmetry": "B1", "relative_intensity": null, "raman_active": true, "kinetic_energy": "Ru 60%, Si 40%"}, {"frequency_cm-1": 259, "symmetry": "E (⊥ c)", "relative_intensity": 0, "raman_active": true, "kinetic_energy": "Ru 69%, Si 31%"}, {"frequency_cm-1": 267, "symmetry": "B2 (∥ c)", "relative_intensity": 4, "raman_active": true, "kinetic_energy": "Si 93%", "motion": "stretches Ru–Si"}, {"frequency_cm-1": 270, "symmetry": "E (⊥ c)", "relative_intensity": 0, "raman_active": true, "kinetic_energy": "Ru 88%"}, {"frequency_cm-1": 275, "symmetry": "A2", "relative_intensity": null, "raman_active": false, "kinetic_energy": "Si 98%"}, {"frequency_cm-1": 286, "symmetry": "A1", "relative_intensity": null, "raman_active": true, "kinetic_energy": "Si 93%", "motion": "stretches Ru–Si"}, {"frequency_cm-1": 297, "symmetry": "E (⊥ c)", "relative_intensity": 0, "raman_active": true, "kinetic_energy": "Ru 69%, Si 31%"}, {"frequency_cm-1": 304, "symmetry": "B1", "relative_intensity": null, "raman_active": true, "kinetic_energy": "Si 95%", "motion": "stretches Ru–Si"}, {"frequency_cm-1": 304, "symmetry": "E (⊥ c)", "relative_intensity": 44, "raman_active": true, "kinetic_energy": "Si 67%, Ru 33%", "motion": "stretches Ru–Si"}, {"frequency_cm-1": 315, "symmetry": "E (⊥ c)", "relative_intensity": 40, "raman_active": true, "kinetic_energy": "Si 71%, Ru 29%", "motion": "stretches Ru–Si"}, {"frequency_cm-1": 328, "symmetry": "A2", "relative_intensity": null, "raman_active": false, "kinetic_energy": "Si 92%"}, {"frequency_cm-1": 340, "symmetry": "B1", "relative_intensity": null, "raman_active": true, "kinetic_energy": "Si 97%", "motion": "stretches Ru–Si"}, {"frequency_cm-1": 340, "symmetry": "B2 (∥ c)", "relative_intensity": 1, "raman_active": true, "kinetic_energy": "Si 94%", "motion": "stretches Ru–Si"}, {"frequency_cm-1": 363, "symmetry": "A1", "relative_intensity": null, "raman_active": true, "kinetic_energy": "Si 99%", "motion": "stretches Ru–Si"}, {"frequency_cm-1": 444, "symmetry": "E (⊥ c)", "relative_intensity": 4, "raman_active": true, "kinetic_energy": "Si 94%", "motion": "stretches Ru–Si"}, {"frequency_cm-1": 454, "symmetry": "B2 (∥ c)", "relative_intensity": 100, "raman_active": true, "kinetic_energy": "Si 85%, Ru 15%", "motion": "stretches Ru–Si"}, {"frequency_cm-1": 455, "symmetry": "A2", "relative_intensity": null, "raman_active": false, "kinetic_energy": "Si 90%", "motion": "stretches Ru–Si"}, {"frequency_cm-1": 466, "symmetry": "E (⊥ c)", "relative_intensity": 78, "raman_active": true, "kinetic_energy": "Si 81%, Ru 19%", "motion": "stretches Ru–Si"}, {"frequency_cm-1": 474, "symmetry": "E (⊥ c)", "relative_intensity": 11, "raman_active": true, "kinetic_energy": "Si 82%, Ru 18%", "motion": "stretches Ru–Si"}, {"frequency_cm-1": 504, "symmetry": "A2", "relative_intensity": null, "raman_active": false, "kinetic_energy": "Si 94%", "motion": "stretches Ru–Si"}, {"frequency_cm-1": 505, "symmetry": "B2 (∥ c)", "relative_intensity": 0, "raman_active": true, "kinetic_energy": "Si 98%", "motion": "stretches Ru–Si"}, {"frequency_cm-1": 510, "symmetry": "A1", "relative_intensity": null, "raman_active": true, "kinetic_energy": "Si 98%", "motion": "stretches Ru–Si"}, {"frequency_cm-1": 528, "symmetry": "B1", "relative_intensity": null, "raman_active": true, "kinetic_energy": "Si 96%", "motion": "stretches Ru–Si"}]}, "structure": {"cell": {"a": 5.568, "c": 8.861}, "sites": [["Ru", "2a", 0, 0, 0.25], ["Ru", "2d", 0.5, 0.5, 0], ["Ru", "4i", 0, 0.5, 0.1275], ["Si", "4e", 0.3286, 0.3286, 0.25], ["Si", "8j", 0.1443, 0.2963, 0.907]], "relaxed_in": "r²SCAN", "starting_structure": "a calculated one from the Materials Project"}, "ground_state": {"method": "r²SCAN", "program": "dft", "energy_above_hull_meV_per_atom": 27, "magnetic_order": "none"}, "notes_on_the_results": {"notes": ["The Born charges, as means over directions and each element's atoms, are −6.11 for Ru and 4.07 for Si. A line's dipole needn't follow from the mean Born charges, since their principal values run from −7.69 to −4.69 for Ru and from 3.32 to 4.80 for Si.", "The remaining notes are on the crystal's structure and ground state.", "The crystal lies 27 meV per atom above another structure of this formula, one from the Materials Project in space group Pbcn."]}, "run_times": {"this_property": ["r²SCAN DFPT Γ-point phonons, permittivity and Born charges with their ground state (20 atoms, 150 k-points, further k-points of its own for the field's response): 11 min on 4 vCPUs (Intel Xeon 6975P-C).", "r²SCAN DFPT Γ-point phonons with their ground state (20 atoms, 576 k-points): 4.0 min on 16 vCPUs (AMD EPYC).", "Together these used 1.8 vCPU-hours."]}}